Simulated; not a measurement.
{"formula": "ScZrCu2Sn2", "space_group": "P3m1", "property": "orbital make-up of the electronic states", "method": {"name": "r²SCAN, with Löwdin's projections of the states", "program": "our DFT code", "known_error": "In our tests on 61 crystals, our DFT code and VASP agreed within 0.05 eV on a centre and 1 point on a share nine times in ten, but another choice of orbitals often changes a share by 10 to 60% of itself, and typically moves a centre by 0.1 eV, or by 0.3 for an early metal's d and 0.7 for a metal's p."}, "notes": ["Our DFT code projects the states on free atoms' orbitals, made orthogonal by Löwdin's method, and our own script averages over energy, so counts and shares are approximate.", "A shell's centre is the mean energy of the middle 80% of its filled states, over all its element's atoms, and its marks are the means around their 10% and 90% points. Its count includes its share of the bonds, so a formally empty shell has one too.", "Energies are from the Fermi level, and states are counted down to −12 eV, or −17 for Sc 3d, Zr 4d, Sn 5s and Sn 5p. A shell may have gaps between its marks, so its centre is a mean and needn't be a level. Weight in a distant band can pull a mark far out, and the centre too.", "Densities of states are of both spins, and are converged to about 5%, except beside narrow peaks and in dips. Those at the Fermi level are averaged over about 0.1 eV, so beside a steep edge they take in its tail.", "The rest of the states lies in shells that aren't named, such as most elements' outer s, or in no orbital, as between the atoms. Most metals' empty p shells aren't projected on, so their neighbours' counts and shares take in part of that weight.", "The d shell of Sc is wide enough to take in part of the neighbours' states, so its weight in the filled states and at the Fermi level can be too high.", "These states are calculated without spin–orbit coupling, which would split Sn 5p."], "values": {"filled_shells": {"Sc 3d": {"electrons_per_atom": 2.0, "centre_eV": -2.18, "lower_mark_eV": -6.0, "upper_mark_eV": -0.3}, "Zr 4d": {"electrons_per_atom": 3.2, "centre_eV": -2.43, "lower_mark_eV": -6.1, "upper_mark_eV": -0.5}, "Cu 3d": {"electrons_per_atom": 9.7, "centre_eV": -3.79, "lower_mark_eV": -4.4, "upper_mark_eV": -2.8}, "Sn 5s": {"electrons_per_atom": 1.4, "centre_eV": -8.41, "lower_mark_eV": -9.6, "upper_mark_eV": -4.5}, "Sn 5p": {"electrons_per_atom": 3.3, "centre_eV": -3.24, "lower_mark_eV": -5.5, "upper_mark_eV": -1.3}}, "states_at_the_fermi_level_per_eV_per_atom": 0.43, "mean_states_per_eV_per_atom_in_ranges_from_the_fermi_level": {"−1.5 to 0 eV": 0.38, "−0.3 to 0 eV": 0.38, "0 to 0.3 eV": 0.46, "0 to 1.5 eV": 0.65}, "shares_at_the_fermi_level_percent": {"Zr 4d": 43, "Sc 3d": 29, "Sn 5p": 12, "Cu 3d": 8, "Sn 5s": 1, "the rest": 7}, "states_at_the_fermi_level_per_eV_per_atom_of_its_element": {"Sc 3d": 0.74, "Zr 4d": 1.12, "Cu 3d": 0.1, "Sn 5s": 0.009, "Sn 5p": 0.16}}, "structure": {"cell": {"a": 4.418, "c": 6.715}, "sites": [["Sc", "1a", 0, 0, 0], ["Zr", "1a", 0, 0, 0.4991], ["Cu", "1b", "1/3", "2/3", 0.1739], ["Cu", "1c", "2/3", "1/3", 0.6671], ["Sn", "1b", "1/3", "2/3", 0.764], ["Sn", "1c", "2/3", "1/3", 0.2563]], "relaxed_in": "r²SCAN", "starting_structure": "a calculated one from the Open Quantum Materials Database"}, "ground_state": {"method": "r²SCAN", "program": "our DFT code", "energy_above_hull_meV_per_atom": 20, "magnetic_order": "none"}, "notes_on_the_results": {"notes": ["Within 1.5 eV of the Fermi level the density of states, per eV and atom and averaged over about 0.1 eV, is highest (1.28) at +1.25 eV. Within 1.5 eV of the Fermi level it is lowest (0.11) at −0.70 eV."]}, "run_times": {"this_property": ["Our DFT code, r²SCAN single point with density of states (6 atoms, 486 k-points, 2,890-point k-mesh for the density of states): 25 s on 16 vCPUs (AMD EPYC)."]}}